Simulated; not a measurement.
{"formula": "P3N5", "space_group": "C2/c", "property": "refractive index and optical absorption", "method": {"name": "r²SCAN by independent particles, moved to HSE06's gap, without excitons, local fields, phonons or spin–orbit coupling", "program": "dft", "known_error": "In our tests on 54 crystals with direct gaps over 1.2 eV, it missed the refractive index measured below the gap by 3% on average, while Abbe numbers were about a quarter too high, and absorption near the edge was often only half the measured."}, "notes": ["Coordinates of k are in the reciprocal axes of the conventional cell.", "The remaining notes are on the crystal's structure and ground state.", "A measured crystal that otherwise matches it is reported with a distortion to a lower symmetry, which the calculated one lacks.", "The gap in r²SCAN is typically 20 to 30% too narrow, by our tests."], "values": {"refractive_index_at_long_wavelengths": 1.9, "electronic_permittivity": 3.61, "refractive_index_at_589_nm": 1.93, "refractive_index_at_589_nm_by_polarisation": {"at 54° from c": 1.88, "along b": 1.92, "at 28° from a": 1.98}, "birefringence_at_long_wavelengths": 0.093, "birefringence_at_589_nm": 0.097, "abbe_number": 43, "onset_of_direct_absorption_at_1_per_μm_eV": 5.35, "onset_above_band_gap_eV": 0.29, "onset_of_direct_absorption_at_10_per_μm_eV": 6.09, "direct_absorption_at_589_nm_per_μm": 0, "efficiency_of_an_ideal_solar_cell_0.5_μm_thick_by_direct_absorption_percent": 0.0}, "structure": {"cell": {"a": 8.132, "b": 5.862, "c": 9.183, "beta": 115.73}, "sites": [["P", "4e", 0, 0.4825, 0.25], ["P", "8f", 0.134, 0.2041, 0.0551], ["N", "4a", 0, 0, 0], ["N", "8f", 0.1315, 0.3612, 0.1914], ["N", "8f", 0.1448, 0.3554, 0.9001]], "relaxed_in": "r²SCAN", "starting_structure": "a measured one from the Crystallography Open Database"}, "ground_state": {"method": "r²SCAN", "program": "dft", "energy_above_hull_meV_per_atom": 0, "magnetic_order": "none"}, "notes_on_the_results": {"notes": ["Every transition is moved up by 0.91 eV, which makes the least direct gap 5.33 eV, as in HSE06. The band gap in HSE06 is 5.06 eV, and without phonons nothing is absorbed between the two.", "The transition across r²SCAN's least direct gap, at the zone-boundary point k = (0.5, 0.5, 0), is weak: its Kane energy 2|p|²/m is 0.97 eV, as a mean over polarisations. The first transition at that point whose mean Kane energy is 1 eV or more lies 1.39 eV higher.", "Some polarisation reaches 1 per μm at 5.33 eV, and at 5.83 eV all of them do, a spread of 0.50 eV.", "Up to 12 eV, the mean ε₂, smoothed, has peaks of 3.4 at 7.3 eV and 4.4 at 9.4 eV.", "The onsets share the error of HSE06's gap. In our tests on crystals other than halides to which it gave 4 to 6 eV, HSE06 missed 14 measured band gaps by 0.4 eV on average, nearly always too narrow, and 28 edges of absorption by as much, either way.", "The remaining notes are on the crystal's structure and ground state.", "The crystal's relaxation began in space group Cc with 16 atoms in the primitive cell, and ended within 0.03 Å of the higher symmetry of space group C2/c."]}, "run_times": {"this_property": ["HSE06 single point with band energies (16 atoms, 30 k-points, bands at 2 k-points): 85 s on 16 vCPUs (AMD EPYC).", "r²SCAN single point with independent-particle optics, 2 runs (16 atoms, 96 k-points): 17 s (1 k-point for the optics, 27 empty bands) and 4.0 min (45 empty bands) on 4 vCPUs.", "Together these used 40 vCPU-minutes."]}}